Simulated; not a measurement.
{"material": "amorphous SiO₂/largely crystalline HfO₂ with an oxide layer of 75% W and 25% Ce", "family": "dipole layers between amorphous silica and largely crystalline hafnia", "design": {"dopant": "W", "codopant": "Ce", "share": 25}, "added_cations_1e14_per_cm2": {"Ce": 1.81, "W": 5.44}, "method": "Learned potentials made this structure. NEP89 quenched the two films, and PET-MAD relaxed them, and then, with every mass set to 25 u, melted the middle of the stack at 5000 K, held it at 3200 K for 4.5 ps, cooled it to 1400 K in 9 ps and then to 100 K, and relaxed it. r²SCAN at 500 eV (PAW, Γ point, dipole correction) then relaxed it for up to 12 steps, towards 0.12 eV/Å. Atoms tagged 0 stayed where the potentials put them, and those tagged 2 moved as one body. The undoped stacks' and crystalline oxides' values were calculated beforehand in the DFT code, with the same PAW files. A threshold shift is the vacuum step of a blank, which is the same stack with a layer of HfO₂, less this stack's.", "check_against_measurements": "This method missed its check: for six elements, differences between mean shifts were 0.32 V off, where 0.25 was allowed and predicting no change gives 0.44. That supports a large change's direction, and not its size. The other quantities are unchecked. No measured shift was compared for Ce. No measured shift was compared for W.", "limits": "There is no silicon channel, gate metal or fixed charge, and the layer was put at the interface by hand. The potentials have no explicit long-range electrostatics. PET-MAD's energies favour large dipoles more than r²SCAN's do, so it probably exaggerates differences between layers. The slab's free faces can set its gap. The melt's height is fixed by an assumed volume for each oxide, which the added thickness mostly repeats.", "note": "This is one small glass. Its step scatters from glass to glass by 0.6 to 1.2 V, depending on the layer, so only the mean of many is a prediction. A state's shares are as the DFT code divides it among the atoms, and another division would give other shares.", "zero_of_the_shifts": "The blank only adds HfO₂ to HfO₂, which should shift nothing, yet its vacuum step lies 0.26 ± 0.05 V from that of the stack with no layer, for an unknown cause. So the zero of these shifts is unsure by about that much, and those from the blank were mostly more negative than the measured ones.", "threshold_shift_of_all_cells_V": {"mean": -0.38, "standard_error": 0.066, "cells": 123, "mean_from_the_stack_with_no_layer": -0.108}, "left_out_of_the_mean_because": "the gap was under 0.2 eV", "r2SCAN": {"vacuum_step_hafnia_less_silica_eV": 1.065, "slab_gap_eV": 0.061, "highest_filled_state_shares": {"O": 0.96, "Si": 0.0, "Hf": 0.04, "W": 0.0, "Ce": 0.0}, "lowest_empty_state_shares": {"O": 0.03, "Si": 0.0, "Hf": 0.0, "W": 0.0, "Ce": 0.97}, "threshold_shift_V": -1.981, "largest_force_left_eV_per_angstrom": 0.095, "dopants": {"Ce": {"effective_coordination_number": 3.65, "oxygen_bond_angstrom": 2.092, "share_of_its_oxygens_on_Si": 0.33, "share_of_its_oxygens_on_Hf": 0.78}, "W": {"effective_coordination_number": 4.36, "oxygen_bond_angstrom": 1.82, "share_of_its_oxygens_on_Si": 0.15, "share_of_its_oxygens_on_Hf": 0.58}}, "Si_O_Si_bridges": 43, "oxygens_on_one_Si": 11, "O_O_bonds": 0}, "structure_from_the_learned_potentials": {"cell_angstrom": [10.5, 10.5, 31.0], "elements": "O O O O O O O O O O Si O O Si O Si O Si Si Si O O Si O Si Si O O O O O O O O O Si Si Si Si O O O O Si Si Si Si O O O O O O Si O Si Si Si O Si Si O O O Si O O O O O O O O O Hf O O Hf O O O O Hf Hf O Hf Hf O O O O O O O Hf Hf Hf O O O Hf O O O O Hf O O O O O Hf Hf O O O O Hf O O O Hf Hf O O Hf Hf O O O Hf O Hf O O Hf Hf O Hf O Hf O O O O W O O W O O O O O Ce O O O O O W Ce W O O O O O W O W O O O", "tags": "111111010110011001101100110001111110100000001100101011010100010101000000212212122222111121121111122112211112221212222211212122112222211111212211111111111111111111111111111111", "positions_angstrom": [[7.38, 2.019, 13.418], [6.298, 5.988, 12.295], [5.432, 3.462, 11.415], [0.932, 0.742, 10.578], [9.994, 5.14, 11.239], [5.62, 0.775, 11.039], [4.453, 9.65, 6.996], [4.579, 3.24, 18.086], [8.537, 1.467, 6.548], [8.145, 6.948, 10.596], [5.028, 4.978, 11.988], [7.376, 3.233, 5.235], [0.946, 4.693, 7.237], [3.849, 3.205, 14.171], [2.659, 9.091, 15.365], [6.876, 3.673, 9.158], [5.668, 2.308, 6.76], [4.658, 2.012, 11.674], [1.682, 2.234, 10.601], [7.638, 4.477, 6.276], [7.709, 4.448, 10.276], [7.092, 2.064, 9.53], [7.037, 1.801, 6.02], [3.736, 7.984, 9.056], [0.939, 7.16, 13.77], [10.344, 10.271, 9.79], [4.227, 7.091, 6.649], [0.634, 2.072, 6.828], [2.06, 8.692, 7.13], [9.321, 10.432, 13.305], [4.317, 1.924, 13.239], [4.279, 5.835, 10.769], [0.045, 8.028, 12.644], [3.225, 1.991, 10.929], [9.623, 3.393, 13.275], [10.15, 5.696, 7.26], [9.29, 9.059, 12.479], [1.544, 3.213, 7.566], [5.978, 0.838, 9.407], [6.539, 0.26, 5.643], [0.088, 8.867, 8.962], [5.784, 6.479, 8.625], [7.687, 3.846, 7.774], [4.573, 2.698, 7.886], [6.971, 7.344, 11.66], [4.841, 7.061, 9.837], [0.469, 8.68, 7.38], [9.09, 5.178, 6.135], [5.772, 8.018, 10.774], [5.279, 3.87, 8.8], [2.567, 7.21, 13.748], [10.352, 9.984, 6.604], [2.349, 3.056, 14.756], [6.948, 6.068, 18.955], [9.738, 0.863, 8.735], [0.165, 4.364, 12.489], [5.798, 6.813, 7.018], [8.877, 5.593, 10.204], [4.536, 1.378, 8.842], [9.944, 0.983, 7.134], [3.575, 8.362, 7.466], [4.989, 8.745, 13.714], [6.461, 5.6, 6.189], [4.039, 4.548, 13.211], [6.073, 9.755, 6.86], [7.28, 9.908, 17.73], [9.519, 5.755, 8.754], [6.605, 8.215, 6.708], [3.15, 3.108, 7.225], [6.627, 10.364, 8.275], [1.504, 2.949, 9.154], [10.481, 7.232, 6.863], [4.579, 1.378, 23.948], [9.621, 2.952, 21.519], [1.077, 8.099, 25.337], [1.074, 9.353, 23.754], [7.144, 4.506, 19.541], [6.325, 5.514, 24.237], [6.369, 0.161, 22.09], [1.079, 6.627, 23.95], [6.325, 4.139, 25.707], [8.073, 9.355, 23.754], [9.826, 5.516, 24.237], [4.578, 2.847, 25.339], [2.513, 5.437, 22.025], [0.814, 4.213, 21.718], [8.425, 0.955, 17.517], [0.59, 4.566, 19.687], [8.076, 6.63, 23.947], [4.838, 3.149, 15.452], [4.534, 4.503, 20.617], [1.079, 4.101, 23.757], [5.588, 7.872, 21.714], [9.802, 9.926, 16.891], [8.399, 3.281, 14.96], [7.504, 7.598, 21.89], [1.282, 9.244, 21.65], [2.828, 1.7, 25.765], [2.826, 4.14, 25.716], [8.586, 4.945, 15.976], [8.33, 0.838, 21.27], [9.822, 1.701, 25.764], [2.828, 6.951, 25.765], [2.033, 2.118, 18.39], [6.724, 1.971, 18.417], [5.61, 3.086, 19.91], [6.846, 4.448, 14.327], [6.326, 9.391, 25.713], [8.077, 1.382, 23.939], [4.576, 6.629, 23.946], [4.258, 1.435, 20.197], [9.824, 0.265, 24.238], [1.344, 2.57, 16.428], [6.325, 6.948, 25.764], [9.826, 6.95, 25.763], [4.582, 9.354, 23.752], [4.573, 4.102, 23.756], [2.826, 0.265, 24.237], [0.088, 8.086, 20.595], [8.02, 9.204, 20.722], [1.075, 1.377, 23.954], [4.651, 9.712, 21.519], [4.578, 8.099, 25.337], [1.844, 2.535, 21.157], [2.827, 9.392, 25.706], [8.076, 2.849, 25.333], [5.805, 8.639, 18.146], [7.059, 2.577, 21.256], [8.076, 4.107, 23.751], [6.331, 1.698, 25.762], [8.075, 8.099, 25.338], [9.825, 4.142, 25.709], [6.329, 0.262, 24.237], [9.973, 0.098, 22.14], [4.658, 0.69, 16.92], [8.115, 4.356, 21.456], [4.036, 6.4, 20.909], [9.043, 0.806, 19.394], [1.076, 2.85, 25.342], [2.857, 0.172, 22.063], [2.827, 5.512, 24.242], [9.821, 9.392, 25.71], [9.778, 5.478, 22.151], [7.525, 7.318, 15.19], [8.099, 6.532, 20.292], [6.89, 5.791, 15.612], [9.284, 9.789, 10.925], [0.425, 7.84, 15.174], [4.064, 7.883, 14.85], [4.804, 9.469, 19.572], [7.564, 7.434, 18.156], [2.986, 8.17, 21.455], [5.499, 6.788, 19.337], [10.43, 6.699, 18.04], [8.515, 1.556, 12.039], [1.474, 0.633, 16.121], [7.808, 8.364, 12.595], [9.86, 2.402, 16.32], [1.608, 4.585, 17.059], [6.436, 5.454, 17.366], [2.459, 1.404, 19.979], [9.313, 8.568, 19.03], [1.025, 9.346, 16.266], [1.492, 10.396, 19.919], [2.71, 6.378, 19.218], [0.653, 5.554, 13.474], [6.661, 5.622, 22.192], [4.745, 8.321, 16.537], [5.48, 2.185, 16.941], [7.242, 1.991, 16.052], [1.265, 5.644, 18.464], [1.12, 3.235, 11.756], [1.518, 8.734, 17.785], [5.002, 6.285, 15.046]]}, "structure_after_r2SCAN": {"cell_angstrom": [10.5, 10.5, 31.0], "elements": "O O O O O O O O O O Si O O Si O Si O Si Si Si O O Si O Si Si O O O O O O O O O Si Si Si Si O O O O Si Si Si Si O O O O O O Si O Si Si Si O Si Si O O O Si O O O O O O O O O Hf O O Hf O O O O Hf Hf O Hf Hf O O O O O O O Hf Hf Hf O O O Hf O O O O Hf O O O O O Hf Hf O O O O Hf O O O Hf Hf O O Hf Hf O O O Hf O Hf O O Hf Hf O Hf O Hf O O O O W O O W O O O O O Ce O O O O O W Ce W O O O O O W O W O O O", "tags": "111111010110011001101100110001111110100000001100101011010100010101000000212212122222111121121111122112211112221212222211212122112222211111212211111111111111111111111111111111", "positions_angstrom": [[7.355, 2.019, 13.355], [6.264, 6.015, 12.232], [5.438, 3.469, 11.401], [0.943, 0.727, 10.561], [9.999, 5.107, 11.213], [5.594, 0.781, 11.027], [4.453, 9.65, 6.996], [4.219, 3.196, 17.906], [8.537, 1.467, 6.548], [8.16, 6.962, 10.609], [4.999, 4.983, 11.959], [7.376, 3.233, 5.235], [0.946, 4.693, 7.237], [3.77, 3.243, 14.129], [2.499, 9.308, 14.986], [6.876, 3.673, 9.158], [5.668, 2.308, 6.76], [4.653, 2.024, 11.674], [1.672, 2.229, 10.604], [7.638, 4.477, 6.276], [7.699, 4.467, 10.262], [7.09, 2.064, 9.508], [7.037, 1.801, 6.02], [3.736, 7.984, 9.056], [0.879, 7.188, 13.718], [10.336, 10.271, 9.789], [4.227, 7.091, 6.649], [0.634, 2.072, 6.828], [2.06, 8.692, 7.13], [9.339, 10.417, 13.316], [4.262, 1.942, 13.224], [4.255, 5.839, 10.734], [-0.029, 8.008, 12.569], [3.217, 2.039, 10.912], [9.543, 3.453, 13.313], [10.15, 5.696, 7.26], [9.248, 9.055, 12.452], [1.544, 3.213, 7.566], [5.978, 0.838, 9.407], [6.539, 0.26, 5.643], [0.088, 8.867, 8.962], [5.784, 6.479, 8.625], [7.687, 3.846, 7.774], [4.573, 2.698, 7.886], [6.949, 7.37, 11.634], [4.834, 7.064, 9.83], [0.469, 8.68, 7.38], [9.09, 5.178, 6.135], [5.775, 8.046, 10.723], [5.279, 3.87, 8.8], [2.486, 7.249, 13.562], [10.352, 9.984, 6.604], [2.275, 3.135, 14.715], [6.483, 6.265, 18.797], [9.738, 0.863, 8.735], [0.122, 4.366, 12.509], [5.798, 6.813, 7.018], [8.874, 5.599, 10.208], [4.536, 1.378, 8.842], [9.944, 0.983, 7.134], [3.575, 8.362, 7.466], [4.883, 8.923, 13.524], [6.461, 5.6, 6.189], [3.955, 4.551, 13.122], [6.073, 9.755, 6.86], [7.11, 10.033, 17.598], [9.519, 5.755, 8.754], [6.605, 8.215, 6.708], [3.15, 3.108, 7.225], [6.627, 10.364, 8.275], [1.504, 2.949, 9.154], [10.481, 7.232, 6.863], [4.09, 1.629, 23.794], [9.196, 3.26, 21.334], [0.587, 8.35, 25.183], [0.585, 9.604, 23.6], [6.673, 4.718, 19.412], [5.836, 5.766, 24.083], [5.902, 0.389, 21.942], [0.59, 6.879, 23.795], [5.836, 4.391, 25.553], [7.584, 9.606, 23.6], [9.337, 5.768, 24.083], [4.089, 3.099, 25.185], [2.087, 5.702, 21.881], [0.347, 4.508, 21.565], [8.32, 1.046, 17.419], [0.15, 4.893, 19.52], [7.587, 6.882, 23.793], [4.803, 3.241, 15.367], [4.08, 4.703, 20.397], [0.59, 4.353, 23.603], [5.156, 8.134, 21.59], [9.752, 10.0, 16.891], [8.254, 3.423, 15.021], [7.062, 7.814, 21.755], [0.828, 9.42, 21.512], [2.339, 1.951, 25.611], [2.337, 4.392, 25.561], [8.228, 4.962, 16.157], [7.843, 0.998, 21.123], [9.332, 1.953, 25.61], [2.339, 7.203, 25.611], [1.694, 2.262, 18.357], [6.478, 2.11, 18.337], [5.166, 3.276, 19.782], [6.763, 4.544, 14.218], [5.836, 9.643, 25.558], [7.588, 1.634, 23.784], [4.087, 6.881, 23.792], [3.83, 1.64, 20.169], [9.335, 0.516, 24.084], [1.211, 2.704, 16.402], [5.836, 7.2, 25.61], [9.337, 7.202, 25.609], [4.093, 9.606, 23.598], [4.084, 4.354, 23.602], [2.337, 0.517, 24.083], [-0.407, 8.241, 20.555], [7.525, 9.412, 20.542], [0.586, 1.629, 23.8], [4.206, 9.947, 21.362], [4.089, 8.35, 25.183], [1.38, 2.804, 21.065], [2.337, 9.644, 25.552], [7.587, 3.1, 25.179], [5.466, 8.903, 18.001], [6.618, 2.785, 21.12], [7.587, 4.358, 23.597], [5.842, 1.95, 25.608], [7.586, 8.351, 25.184], [9.336, 4.394, 25.554], [5.839, 0.514, 24.082], [9.479, 0.32, 21.993], [4.598, 0.639, 16.785], [7.654, 4.57, 21.332], [3.671, 6.609, 20.852], [8.73, 0.959, 19.304], [0.587, 3.102, 25.187], [2.365, 0.433, 21.876], [2.338, 5.764, 24.088], [9.332, 9.644, 25.555], [9.29, 5.754, 22.006], [7.406, 7.319, 15.096], [7.646, 6.754, 20.136], [6.583, 5.885, 15.508], [9.259, 9.83, 10.921], [0.398, 7.887, 15.113], [3.905, 8.088, 14.639], [4.483, 9.744, 19.421], [7.158, 7.58, 17.966], [2.563, 8.414, 21.268], [5.087, 7.064, 19.193], [10.263, 7.087, 17.82], [8.638, 1.583, 12.149], [1.354, 0.771, 15.985], [7.75, 8.422, 12.562], [9.732, 2.488, 16.268], [1.308, 4.754, 16.922], [5.961, 5.622, 17.231], [2.017, 1.573, 20.007], [8.86, 8.658, 18.922], [0.96, 9.489, 16.153], [0.999, 10.586, 19.808], [2.38, 6.55, 19.092], [0.583, 5.57, 13.478], [6.142, 5.876, 22.014], [4.495, 8.436, 16.353], [5.314, 2.201, 16.874], [7.112, 2.066, 15.987], [0.952, 5.877, 18.294], [1.004, 3.159, 11.768], [1.749, 8.954, 17.55], [4.827, 6.424, 14.819]]}, "run_times": ["melt and quench of 2 cells with the learned potential PET-MAD, 64 runs (174 atoms): 2,205 to 5,605 s each on 4 vCPUs (AMD EPYC, Intel Xeon).", "r²SCAN relaxation, 128 runs (174 atoms): 479 to 16,549 s each on 16 vCPUs (AMD EPYC, Intel Xeon).", "HSE06 single point, 4 runs (174 atoms): 662 to 1,140 s each on 16 vCPUs (AMD EPYC, Intel Xeon)."]}